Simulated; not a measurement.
{"property": "formation energy and charge levels of a defect in a 2D semiconductor or insulator", "host": "monolayer WSi₂N₄ (MoSi₂N₄ type (α₁))", "formula": "WSi2N4", "defect": "P on an inner site of N", "symbol": "P_N(inner)", "series": ["Atoms on an inner site of N, in monolayer WSi₂N₄, with what is put in changing", "Monolayers with P on the site of an anion, with the host changing"], "method": "Plane-wave PAW DFT in our DFT code, on a free-standing monolayer that repeats only in its plane, with no symmetry and no vibrations. r²SCAN+rVV10 made 61 rough relaxations in a cell of 112 sites at one k-point, from different sites, remade bonds, random moves and net spins, and from the lowest neutral shapes among 120 relaxations in a learned potential. The search had no starts from the learned potential PET-MAD. In 3,051 other cases its starts gave a neutral form over 0.1 eV (4% of a typical gap) below the other first starts' in 1.0%, and such a form of another defect in 2.4%. That test covered only neutral states. r²SCAN+rVV10 relaxed the lowest few at each charge in the main cell of 252 sites at Γ, and HSE06, which has no dispersion here, relaxed the lowest few of those, and each charge's shape at the next. r²SCAN+rVV10 also tried HSE06's lowest. rev-vdW-DF2 relaxed only r²SCAN+rVV10's lowest, or failing that HSE06's. Each of these three functionals has its own lattice, which is held. Forces were brought under 0.025 eV/Å. The charges from −2 to +2 were tried. The screened hybrid is a single point on HSE06's structure. It is r²SCAN with a share of exact exchange that follows the sheet's calculated screening, from 11% at short range to 100% at long range. Spin–orbit coupling is only in the values that name it, which are single points with any moment along the normal. Each listed charge's lowest state in the main cell was tested by our DFT code's search for lower electronic states. A charged cell is corrected to a lone defect by our own form of the dielectric-slab correction (after Komsa and others, Phys. Rev. X 4, 031044), with r²SCAN+rVV10's static polarisabilities and the far atoms' potentials.", "lab_check_and_known_error": "This kind missed its lab check for levels, sites and ionisation energies, and passed it for the type of doping. The levels were measured by tunnelling in Mo and W dichalcogenides on substrates, while these sheets are free, and are themselves uncertain by 0.1 to 0.35 eV. With spin–orbit shifts added, HSE06's one-electron levels missed 21 measured depths by 0.30 eV on average (14% of the gap, against a mark of 10%), mostly by being shallower, and ordered 87% of clearly different pairs rightly. Its charge transition levels missed 12 by 0.29 eV (15%), the screened hybrid's by 0.27 (14%), and both ordered only 55% rightly. HSE06 had the measured type of doping in 24 of 26 cases, and the site, shape or spin in 10 of 14, some of them measured on thicker crystals, and two hosts' ionisation energies missed by 3% on average. Before doubtful measurements were set aside those were 25 of 29, 10 of 15 and, for three hosts, 6%. No formation energy was checked against a measurement. In r²SCAN+rVV10, and mostly in Mo and W dichalcogenides, a cell about twice as large moved formation energies and levels by 0.02 eV on average (under 1% of the mean energy or gap), though a shallow carrier's can move by 0.2. In that functional VASP repeated 49 formation energies to 0.02 eV on average (0.7% of their mean size), and 99 levels to under 0.01 eV (0.3% of the gap). In 59 cases from across this kind, a search with three times the starts found an HSE06 state that was over 0.1 eV lower (4% of a typical gap) at 10 of 195 charges, by up to 0.85 eV, though at none in a Mo or W dichalcogenide.", "definitions": "A defect counts as named while its guests stay near their sites and no other atom leaves its own by most of a bond. Other defects of the same atoms, such as swaps, weren't searched in full. Charge transition levels are thermodynamic, between the lowest shapes and spins found at each charge, and include the weakly screened energy of charging a sheet in vacuum. Of the band gaps, only the screened hybrid's and G₀W₀'s have that energy too, so a level just beyond another method's edge (a negative depth) can be inside a free sheet's gap. The screened hybrid's depths can be a few tenths of an eV too large, as its gap is mostly wider than G₀W₀'s and lacks spin–orbit coupling. A substrate or a dielectric would narrow the gap, and make donors and acceptors shallower. A carrier spreads over the cell if its mean weight on the outer half of the atoms is over 60% of that on all. A charge that is only such a carrier isn't counted, and a method that doesn't hold a charge has no value for its levels. A defect that is positive at mid-gap acts as a donor, and one that is negative as an acceptor, while a neutral one may still be a deep trap. There two charges are given where a level lies within 0.1 eV, and a neutral defect's spread carrier counts as given up. The screening length is 2π times the in-plane polarisability. One-electron levels are Kohn–Sham eigenvalues above that method's valence band, aligned by the far atoms with no charge correction. They're among the ten bands on either side of the last filled one, less those that spread over the cell. Without spin or spin–orbit coupling each holds two electrons. HSE06's solid reservoirs have r²SCAN+rVV10's cells, which are scaled to its own minimum unless they hold layers, chains or molecules. In a limit that is rich in one of the host's elements, the monolayer sets the other's, and no further compound is considered. A method in which the monolayer is unstable against its elements has no such limits. Heights count from the bent sheet, and nearest atoms are in Å from the defect's middle, with z along the normal. Moments are Hirshfeld's. A small v is a vacancy.", "notes": ["At the charge +2, r²SCAN+rVV10 didn't hold a further hole at the defect.", "At the charge +1, r²SCAN+rVV10 didn't hold a further hole at the defect."], "host_values": {"lattice_constants_Å": {"HSE06": [2.889], "r²SCAN+rVV10": [2.892], "rev-vdW-DF2": [2.907]}, "bonds_in_HSE06_Å": {"Si–N": [1.73, 1.74], "W–N": [2.08]}, "band_gap_eV": {"HSE06": 2.64, "screened hybrid": 3.26, "r²SCAN+rVV10": 2.24, "rev-vdW-DF2": 2.08, "r²SCAN+rVV10 with spin–orbit coupling": 2.23, "G₀W₀ from r²SCAN, on HSE06's structure": 3.07}, "valence_band_from_the_vacuum_eV": {"HSE06": -5.48, "screened hybrid": -5.79, "r²SCAN+rVV10": -5.22, "rev-vdW-DF2": -5.35, "r²SCAN+rVV10 with spin–orbit coupling": -5.22}, "static_screening_length_in_r²SCAN+rVV10_Å": 46.8, "formation_energy_eV_per_formula_unit": {"HSE06": -7.08, "r²SCAN+rVV10": -7.95, "rev-vdW-DF2": -7.24}}, "formation_energy_when_neutral_eV": {"from black P and N₂ gas": {"HSE06": 3.77, "r²SCAN+rVV10": 4.09, "rev-vdW-DF2": 3.78}}, "charge_with_the_Fermi_level_at_mid_gap": {"HSE06": "0", "screened hybrid": "0", "r²SCAN+rVV10": "0", "rev-vdW-DF2": "0"}, "charges_stable_within_the_gap": {"HSE06": [0, -1], "screened hybrid": [0, -1]}, "charge_transition_levels": [{"transition": "(0/-1)", "from_the_vacuum_eV": {"HSE06": -3.11, "screened hybrid": -3.16, "r²SCAN+rVV10": -3.21, "rev-vdW-DF2": -3.41, "r²SCAN+rVV10 with spin–orbit coupling": -3.21}, "above_the_valence_band_eV": {"HSE06": 2.38, "screened hybrid": 2.63, "r²SCAN+rVV10": 2.01, "rev-vdW-DF2": 1.93, "r²SCAN+rVV10 with spin–orbit coupling": 2.01}, "below_the_conduction_band_eV": {"HSE06": 0.26, "screened hybrid": 0.63, "r²SCAN+rVV10": 0.23, "rev-vdW-DF2": 0.15, "r²SCAN+rVV10 with spin–orbit coupling": 0.22}}, {"transition": "(-1/-2)", "from_the_vacuum_eV": {"HSE06": -2.62, "screened hybrid": -2.49, "r²SCAN+rVV10": -2.56, "rev-vdW-DF2": -3.12, "r²SCAN+rVV10 with spin–orbit coupling": -2.56}, "above_the_valence_band_eV": {"HSE06": 2.86, "screened hybrid": 3.3, "r²SCAN+rVV10": 2.66, "rev-vdW-DF2": 2.22, "r²SCAN+rVV10 with spin–orbit coupling": 2.66}, "below_the_conduction_band_eV": {"HSE06": -0.22, "screened hybrid": -0.04, "r²SCAN+rVV10": -0.42, "rev-vdW-DF2": -0.14, "r²SCAN+rVV10 with spin–orbit coupling": -0.43}}], "agreement_of_the_methods": "HSE06, r²SCAN+rVV10 and rev-vdW-DF2 agree on the sign of the formation energy from the elements, and span 0.32 eV, or 8% of the largest. HSE06, screened hybrid, r²SCAN+rVV10 and rev-vdW-DF2 agree on its charge at mid-gap. From the vacuum, the 4 functionals' (0/-1) levels span 0.30 eV, or 11% of HSE06's gap. From the vacuum, the 4 functionals' (-1/-2) levels span 0.63 eV, or 24% of HSE06's gap.", "states": [{"charge": 0, "method": "HSE06", "net_spin_μB": 0, "structure": "One P lies 0.16 Å outwards from a site of N, with 1 Si at 2.08 Å and 3 W at 2.27 Å. From it, that site's other neighbours are 1 N at 2.69 Å.", "Bader_charges_e": ["P -1.10"], "one_electron_levels_in_the_gap_eV": {"HSE06": [], "r²SCAN+rVV10 with spin–orbit coupling": []}, "nearest_atoms": ["P 0.00 0.00 1.43", "Si 0.00 0.00 3.51", "W -1.50 0.87 -0.04", "W 1.50 0.87 -0.04", "W 0.00 -1.73 -0.04", "N 0.00 0.00 -1.26", "N 1.51 -0.87 3.67", "N 0.00 1.74 3.67", "N -1.51 -0.87 3.67", "N -1.44 2.52 1.26", "N 1.44 2.52 1.26", "N -2.90 -0.01 1.26", "N 1.46 -2.51 1.26", "N 2.90 -0.01 1.26", "N -1.46 -2.51 1.26"]}, {"charge": -1, "method": "HSE06", "net_spin_μB": 1, "structure": "One Si lies 0.88 Å outwards from a site of Si, with 3 N at 1.83 Å and 1 P at 2.31 Å. One P lies 0.32 Å outwards from a site of N, with 1 Si at 2.31 Å and 3 W at 2.33 Å. From it, that site's other neighbours are 1 N at 2.80 Å. Those two sites are 1.74 Å apart, one above the other.", "largest_moments_μB": ["Si 0.60", "N 0.08", "N 0.08", "N 0.08"], "Bader_charges_e": ["Si +2.37", "P -0.91"], "one_electron_levels_in_the_gap_eV": {"HSE06": ["0.76: up, filled, 62% on Si, 34% on N"], "r²SCAN+rVV10 with spin–orbit coupling": ["0.82: filled"]}, "charge_correction_eV": 1.16, "nearest_atoms": ["Si 0.00 0.00 3.89", "P 0.00 0.00 1.58", "N 1.57 -0.91 3.66", "N 0.00 1.81 3.66", "N -1.57 -0.91 3.66", "W 0.00 -1.71 0.01", "W -1.48 0.85 0.01", "W 1.48 0.86 0.01", "N 0.00 0.00 -1.22", "Si -1.43 2.52 3.01", "Si 1.46 -2.50 3.01", "Si 2.90 -0.02 3.01", "Si 1.43 2.52 3.01", "Si -1.46 -2.50 3.01", "Si -2.90 -0.02 3.01", "N -1.45 2.53 1.26", "N 1.46 -2.52 1.26", "N 1.45 2.53 1.26", "N -1.46 -2.52 1.26", "N 2.92 -0.01 1.26", "N -2.92 -0.01 1.26"], "next_states_found": [{"higher_by_eV": {"HSE06": 0.77}, "net_spin_μB": 1, "structure": "One Si lies 1.53 Å outwards from a site of Si, with 3 N at 1.94 Å. One P lies 0.32 Å outwards from a site of N, with 3 W at 2.32 Å. From it, that site's other neighbours are 1 N at 2.81 Å. Those two sites are 1.74 Å apart, one above the other."}]}, {"charge": -2, "method": "HSE06", "net_spin_μB": 0, "structure": "One Si lies 1.51 Å outwards from a site of Si, with 3 N at 1.95 Å. One P lies 0.33 Å outwards from a site of N, with 3 W at 2.33 Å. From it, that site's other neighbours are 1 N at 2.84 Å. Those two sites are 1.74 Å apart, one above the other.", "Bader_charges_e": ["Si +1.61", "P -0.59"], "one_electron_levels_in_the_gap_eV": {"HSE06": ["0.20: filled, 62% on Si, 28% on N, 5% on W", "0.72: filled, 36% on N, 30% on W, 26% on P, 8% on Si"], "r²SCAN+rVV10 with spin–orbit coupling": ["0.27 (×2): filled", "0.76 (×2): filled"]}, "charge_correction_eV": 4.73, "nearest_atoms": ["Si 0.00 0.00 4.51", "P 0.00 0.00 1.60", "N 1.53 -0.88 3.68", "N 0.00 1.76 3.68", "N -1.53 -0.88 3.68", "W 0.00 -1.69 -0.01", "W -1.47 0.85 -0.01", "W 1.47 0.85 -0.01", "N 0.00 0.00 -1.25", "Si -1.41 2.48 3.02", "Si 1.44 -2.46 3.02", "Si 2.85 -0.02 3.02", "Si 1.41 2.48 3.02", "Si -2.85 -0.02 3.02", "Si -1.44 -2.46 3.02", "N -1.45 2.52 1.26", "N 1.46 -2.51 1.26", "N 2.91 -0.01 1.26", "N 1.45 2.52 1.26", "N -2.91 -0.01 1.26", "N -1.46 -2.51 1.26"]}], "lowest_neutral_shapes_of_the_search": [{"method": "r²SCAN+rVV10, roughly, in the small cell", "above_the_lowest_eV": 0.0, "net_spin_μB": 0, "structure": "One P lies 0.15 Å outwards from a site of N, with 1 Si at 2.08 Å and 3 W at 2.27 Å. From it, that site's other neighbours are 1 N at 2.70 Å."}, {"method": "r²SCAN+rVV10, roughly, in the small cell", "above_the_lowest_eV": 2.07, "net_spin_μB": 0, "structure": "One Si lies 1.50 Å outwards from a site of Si, with 3 N at 1.90 Å. One P lies 0.30 Å outwards from a site of N, with 3 W at 2.31 Å. From it, that site's other neighbours are 1 N at 2.80 Å. Those two sites are 1.73 Å apart, one above the other."}], "run_times": ["r²SCAN+rVV10 single point in our DFT code (112 atoms): 21 s on 4 vCPUs (AMD EPYC).", "r²SCAN+rVV10 rough relaxations of the search, up to eight in turn, in our DFT code, 13 runs (112 atoms): 75 to 2,130 s each on 4 vCPUs (AMD EPYC 9755).", "relaxations with a learned potential, and not DFT (112 atoms): 7 s on one shared H100.", "r²SCAN+rVV10 single point in our DFT code, 5 runs (252 atoms): 49 to 219 s each on 16 vCPUs (AMD EPYC, AMD EPYC 9755, Intel Xeon 6975P-C).", "r²SCAN+rVV10 relaxation in our DFT code, 5 runs (252 atoms): 157 to 344 s each on 16 vCPUs (AMD EPYC 9755, Intel Xeon 6975P-C, Intel Xeon Platinum 8375C).", "HSE06 single point in our DFT code (252 atoms): 15 s on one H200.", "HSE06 relaxation in our DFT code, 7 runs (252 atoms): 15 to 42 s each on one H100.", "HSE06 search for a lower electronic state in our DFT code, 3 runs (252 atoms): 49 to 76 s each on one H100.", "r²SCAN+rVV10 search for a lower electronic state in our DFT code, 3 runs (252 atoms): 452 to 928 s each on 16 vCPUs (AMD EPYC 9755, Intel Xeon 6975P-C).", "screened hybrid single point in our DFT code (252 atoms): 31 s on one H200.", "screened hybrid single point with a search for a lower electronic state in our DFT code, 3 runs (252 atoms): 50 to 125 s each on one H100.", "rev-vdW-DF2 single point in our DFT code (252 atoms): 57 s on 16 vCPUs (AMD EPYC).", "rev-vdW-DF2 relaxation with a search for a lower electronic state in our DFT code, 3 runs (252 atoms): 182 to 482 s each on 16 vCPUs (AMD EPYC 9755, Intel Xeon 6975P-C).", "r²SCAN+rVV10 spin–orbit single point in our DFT code (252 atoms): 18 s on one H200.", "r²SCAN+rVV10 spin–orbit single point with a search for a lower electronic state in our DFT code, 3 runs (252 atoms): 26 to 41 s each on one H100."]}